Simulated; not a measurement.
{"formula": "Ca6Ag5Si", "space_group": "Cmmm", "property": "optical response and colour of a metal", "method": {"name": "r²SCAN", "program": "dft", "known_error": "In our tests on 21 metals, its reflectance near 633 nm missed the measured one by 4 percentage points in the median, but by 19 to 28 in copper, TiN and AuAl₂, and in an earlier test by 38 in VN."}, "notes": ["The spectrum is that of independent particles, without local fields or spin–orbit coupling. The free electrons' damping isn't calculated, but taken as 0.1 eV. The transitions between bands are smeared by 0.1 eV, and their lifetimes, which would smooth peaks and dips, are left out.", "A reflectance is a flat surface's at normal incidence, and the colour is that of its mirror reflection in daylight. They and ε are means over polarisations. The film is free-standing and has that mean ε, and the sunlight is AM1.5G. The sphere is far smaller than the wavelength, and a value for a range is a mean over photon energy.", "r²SCAN puts the filled d bands of Ag too high, so any transitions from them begin too low, in a true metal by some tenths of an eV.", "The lowest plasmon is taken as the first energy at which ε₁ rises through zero with an ε₂ under 2, or under 5 if that zero is sharp. The strongest peak of energy loss can lie far higher. Over 8 eV ε₁ often grazes zero, so the plasmon can be many eV wide, and another zero could have counted. Its energy hasn't been tested against measurement."], "values": {"unscreened_plasma_energy_of_free_electrons_eV": 3.86, "least_unscreened_plasma_energy_over_polarisations_eV": 3.75, "polarisation_of_plasmon_and_onset": "none, as they are those of the mean ε", "lowest_plasmon_eV": 10.9, "interband_onset_eV": null, "reflectance_percent": {"450 nm": 47, "550 nm": 63, "633 nm": 70, "650 nm": 70}, "permittivity_at_633_nm": {"ε1": -9.6, "ε2": 8.1}, "interband_ε2": {"0.5 eV": 48, "0.75 eV": 55, "1 eV": 41, "1.25 eV": 24, "1.5 eV": 13, "2 eV": 7.4, "3 eV": 4.6, "5 eV": 3.7}, "plasmonic_quality_−ε1/ε2_at_633_nm": 1.2, "colour_CIELAB": {"L*": 84, "a*": 0, "b*": 15, "C*": 15}, "sunlight_absorbed_by_an_opaque_piece_percent": 33, "daylight_through_a_10_nm_film_percent": 50, "width_of_hyperbolic_range_eV": 0.0, "absorption_of_a_small_sphere_in_water_um2_per_um3": {"400 to 700 nm": 42, "700 to 1350 nm": 5.1}, "mean_interband_ε2_from_800_to_2500_nm": 36}, "structure": {"cell": {"a": 5.125, "b": 15.422, "c": 7.474}, "sites": [["Ca", "4k", 0, 0, 0.2581], ["Ca", "8n", 0, 0.3376, 0.2536], ["Ag", "2b", 0.5, 0, 0], ["Ag", "4i", 0, 0.1672, 0], ["Ag", "4j", 0, 0.1718, 0.5], ["Si", "2c", 0.5, 0, 0.5]], "relaxed_in": "r²SCAN", "starting_structure": "a calculated one from the Alexandria database"}, "ground_state": {"method": "r²SCAN", "program": "dft", "energy_above_hull_meV_per_atom": 42, "magnetic_order": "none"}, "notes_on_the_results": {"notes": ["The free electrons' plasma energy is 3.86 eV (3.9 along a, 3.7 along b and 3.9 along c). The mean ε₁ first rises through zero at 4.39 eV, but with an ε₂ of 4.1 that is too damped to count as a plasmon. With such a loss a zero counts only if its width is under a fifth of its energy, and this one's width is more than that energy. The lowest zero that is sharp, or has little loss, is the plasmon at 10.90 eV.", "The mean ε₂ of the transitions between bands is already over 1 at 0.3 eV, the lowest energy that is looked at, so no onset is given. A clear window, in which it stays under 1 just above the plasmon, is looked for only where the plasmon lies under 5 eV.", "At 633 nm, by axis, ε is −11 + 7.3i along a, −11 + 6.9i along b and −7.4 + 10i along c. Depending on the polarisation, it reflects 74% along a, 74% along b and 62% along c, a contrast of 13 points by the unrounded values.", "The absorption of a small sphere of it in water has no strong, clear peak between 0.5 and 5 eV. The sphere's plasmon needs ε₁ near −3.5 and a small ε₂.", "From 4.74 eV to 5.18 eV, ε₁ is negative for one polarisation and positive for another, and that is the widest of several such stretches. But to count as hyperbolic it has to be larger in size than ε₂ in both, and no such range is 0.05 eV wide. Within that stretch it comes nearest at 4.92 eV, where ε is −0.60 + 3.5i along a, −0.40 + 3.6i along b and 0.46 + 3.7i along c.", "The remaining notes are on the crystal's structure and ground state.", "The crystal's relaxation began in space group P2/m with 12 atoms in the primitive cell, and ended within 0.03 Å of the higher symmetry of space group Cmmm."]}, "run_times": {"this_property": ["r²SCAN single point with independent-particle optics (12 atoms, 192 k-points, 96-point k-mesh for the optics, 193 bands, k·p interpolation between the k-points): 54 s on 16 vCPUs (AMD EPYC)."]}}